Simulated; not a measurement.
{"property": "capture of carriers at a defect's level", "host": "crystalline InGaZnO₄, with Ga and Zn ordered in rows", "formula": "InGaZnO4", "space_group": "P2/m", "defect": "N on a site of O next to a vacancy of Ga", "symbol": "N_O–v_Ga", "level": "(+3/+2)", "method": "Every value is calculated by DFT, and not measured, in our plane-wave PAW DFT code. Each is under its method's name: the screened hybrid HSE06; DD-r²SCAN, which is r²SCAN with a share of 1/ε∞ = 0.247 of unscreened exact exchange; the middle-range hybrid HISS; or plain r²SCAN, whose gap is too narrow. The cell has 168 sites, on r²SCAN's lattice, with one mean-value k-point and smooth cutoffs centred on 510 eV (HSE06 and HISS) and 540 eV (DD-r²SCAN and r²SCAN). Each charge's start came from a search of many sites, shapes and spins in r²SCAN and HSE06, on an earlier build. HSE06 relaxed those starts. To find two states that a downhill path joins, one charge's structure is then given the other charge and relaxed. Each method relaxed both states at those spins, and followed each along the line through the minima, with closed shells kept unpolarised. Lower electronic states were searched for at both minima's structures, and not at the other points. The points take a looser SCF tolerance than the default, which moved a test's energy by under 0.2 meV. Where the carrier leaves its orbital on the defect, the difference of the two curves is extended as a straight line. Levels have Kumagai and Oba's correction (Phys. Rev. B 89, 195205), and count from that method's own band edges. The ions beyond the cell are added, as a second vibration that a point charge displaces, to the relaxation energies, Huang–Rhys factors, light, barriers and cross-sections. Cross-sections follow Alkauskas, Yan and Van de Walle (Phys. Rev. B 90, 075202), on each method's anharmonic curves. All take HSE06's electron–phonon coupling with the bands within 26 meV of the edge, uncorrected for the cell's charge, and a point charge's Sommerfeld factor at HSE06's harmonic mean mass. That analysis is by our own code. There is no spin–orbit coupling, dispersion term, vibrational entropy or narrowing of the gap by vibrations.", "lab_check": {"result": "This kind missed most of the marks that were set before it was compared with measurements. Only its levels passed. The figures are HSE06's, mostly for Si, Ge and GaN, and no gate oxide or silicon nitride was checked.", "levels": "Passed in HSE06 and DD-r²SCAN, and missed in the other two. 55 of 57 were found, and missed by 0.13 eV on average (10% of the gap), and by up to 0.67. DD-r²SCAN's missed by 0.13, HISS's by 0.18 and r²SCAN's by 0.28. Differences within a host missed by 0.14 eV, which is 90% of their mean size, though those over 0.2 eV had the right sign in 93% of pairs. The only three in oxides (Ga₂O₃ and ZnO) were all about 0.4 eV too shallow (34 to 71% of their depth). HSE06's gaps of GaN and AlN are 8% too narrow, and the other hybrids' 5 to 16% too wide. Oxides' gaps may be further off.", "relaxation_energies": "Missed. 20 were too large by 0.17 eV on average (53% of the measured mean), as an offset and not a factor, and the other hybrids' were larger still. In GaN about 0.07 eV of that comes from how the measured ones are defined. Changes within a host were good to 28%, and those over 0.1 eV had the right sign in 96% of pairs. Ten phonon energies were 37% too low, largely as they leave out the ions beyond the cell.", "light": "Missed. All 16 energies were too low, by 0.45 eV on average (17%; DD-r²SCAN's missed by 12% and HISS's by 11%) and by up to 1.3 in ZnO, though changes over 0.2 eV within a host all had the right sign. Ten widths in GaN were within 11% on average, but their order was unreliable.", "cross_sections": "Missed badly. 30 of 44 got a value. The 16 that release under three times their relaxation energy were off by a median factor of 10, and by up to 10⁵. The other 14 were off by a median factor of about 6,000, and by up to 10¹⁰ or more, nearly all too low, as were all 7 at attractive centres.", "barriers": "Missed. The cross-sections' own had a value for only 11, which missed by 0.02 eV on average, or as much as their size. Of the 16 classical barriers on the curves, 8 were under 0.1 eV, and the rest were 0.12 to 2.3 eV. So a high barrier or a small cross-section here doesn't show that the real capture is slow."}, "known_error": "A random sample, of 69 levels of 25 defects, was repeated in HSE06 in a cell about twice as large, at one k-point. In gaps over 2 eV the levels moved by 0.3% of the gap on average, the relaxation energies by 1.5% of their mean and the barriers by 5% of theirs. In narrower gaps those were 1.3%, 7% and 27%, the last mostly in a few cases. Cross-sections typically moved under twofold, but at worst by over 10⁵ (in Ge). By the later, fuller set of those repeats, about one in nine distances between the minima, and one in seven Huang–Rhys factors, moved by 10% or more. Searching 26 crossings in all coordinates changed their barriers by about 20% of their mean, and lowered 5 by over 0.1 eV. In a small cell, VASP's HSE06 repeated 172 sums of the two relaxation energies to 0.3% of their mean in the wider gaps, and to 0.5% in the narrower. In one more it ended in another electronic state, and was 55% higher. A barrier that rests on an extended curve is rough. Searching 61 defects again, with three times the random moves, found a lower state at 7 of their 183 stable charges (4%).", "definitions": "Q is the mass-weighted distance along the straight line from the higher charge's minimum (x = 0) to the lower's (x = 1). A charge's relaxation energy is its energy at the other's structure above its own minimum. Its phonon energy is from the cell's curvature along Q about that minimum, and its Huang–Rhys factor counts the phonons in its relaxation. A barrier on the curves is the least classical energy at which the two states meet, with the carrier at its band's edge. Tunnelling or a crossing off the line can make a real activation energy far lower, and a repulsive centre's field adds to it. Marcus's is (released − λ)²/4λ, for the mean relaxation energy λ, where the two are within twofold. A capture is inverted if it releases more than the final charge's relaxation energy. Light's energies are vertical ones, between the level and that band's edge. They're given where they lie in the gap and both charges keep the carrier on the defect, and don't show that it glows. A width is at half height, for a Gaussian. It takes one vibration along the line for all those in the cell, and so is narrower than they would give wherever soft and stiff ones both take part. A cross-section is for direct capture by many phonons alone, into one final structure, and is the coefficient over √(3kT/m), with the density-of-states mass. It leaves out capture through excited or hydrogen-like states, other vibrations, Auger capture and light, so a real one can be far larger. The carrier is taken to be in its band, though many oxides trap holes by themselves. A host's atom between the sites, with an empty site beside it, has sometimes just swung aside by about 1 Å, with its bonds whole. A small v is a vacancy.", "notes_with_values_in_HSE06_unless_they_name_another_method": ["Some of these results are doubtful; see the notes after them."], "band_gap_eV": {"HSE06": 3.02, "DD-r²SCAN": 4.08, "HISS": 4.04, "r²SCAN": 1.79}, "level_above_valence_band_eV": {"HSE06": 0.57, "DD-r²SCAN": 1.3, "HISS": 1.4, "r²SCAN": -0.5}, "distance_between_the_minima_u½Å": {"HSE06": 6.67, "DD-r²SCAN": 9.1, "HISS": 8.73, "r²SCAN": 6.32}, "longest_move_of_an_atom_Å": {"HSE06": 0.9, "DD-r²SCAN": 1.36, "HISS": 1.27, "r²SCAN": 0.85}, "part_of_each_relaxation_energy_from_ions_beyond_the_cell_eV": 0.26, "states": [{"charge": 3, "net_spin_μB": 1, "structure_in_HSE06": "One O lies between the sites, with 1 N at 1.29 Å, 3 O at 2.22 to 2.77 Å and 1 In at 2.46 Å. One N lies 0.83 Å from a 5-fold site of Ga, with 3 O at 1.29 to 1.38 Å. A 4-fold site of O is empty, 1.74 Å from the O and 2.56 Å from the N. A 4-fold site of O is empty, 1.22 Å from the O and 1.47 Å from the N. The two empty sites are 2.85 Å apart. Those two atoms are 1.29 Å apart. Of the host's other atoms, these have drawn apart: O–Zn from 1.98 to 2.59 Å.", "relaxation_is_a_rough_one_from_an_extended_curve_in": "r²SCAN", "relaxation_energy_eV": {"HSE06": 0.98, "DD-r²SCAN": 1.36, "HISS": 1.69, "r²SCAN": 0.58}, "phonon_energy_meV": {"HSE06": 78, "DD-r²SCAN": 77, "HISS": 96, "r²SCAN": 60}, "Huang_Rhys_factor": {"HSE06": 13.0, "DD-r²SCAN": 18.0, "HISS": 19.0, "r²SCAN": 8.9}}, {"charge": 2, "net_spin_μB": 0, "structure_in_HSE06": "One O lies between the sites, with 1 N at 1.22 Å, 2 O at 2.10 to 2.64 Å and 1 In at 2.58 Å. One N lies between the sites, with 2 O at 1.22 to 1.27 Å. A 4-fold site of O is empty, 1.52 Å from the O and 2.58 Å from the N. A 4-fold site of O is empty, 1.41 Å from the O and 1.20 Å from the N. A 5-fold site of Ga is empty, 1.24 Å from the O and 1.18 Å from the N. Those two atoms are 1.22 Å apart.", "relaxation_energy_eV": {"HSE06": 2.78, "DD-r²SCAN": 2.89, "HISS": 3.02, "r²SCAN": 2.46}, "phonon_energy_meV": {"HSE06": 30, "DD-r²SCAN": 44, "HISS": 53, "r²SCAN": 28}, "Huang_Rhys_factor": {"HSE06": 89.0, "DD-r²SCAN": 64.0, "HISS": 56.0, "r²SCAN": 83.0}}], "electron_capture": {"reaction": "N_O–v_Ga(+3) + e⁻ → N_O–v_Ga(+2)", "centre": "attractive", "energy_released_eV": {"HSE06": 2.45, "DD-r²SCAN": 2.78, "HISS": 2.64, "r²SCAN": 2.29}, "barrier_rests_on_an_extended_curve_in": "HSE06", "barrier_on_the_curves_eV": {"DD-r²SCAN": 0.01, "r²SCAN": 0.02}, "Marcus's_barrier_eV": {"HISS": 0.01}, "doubts_on_the_cross_section": "An attractive centre often captures much faster through its hydrogen-like states.", "direct_multiphonon_cross_section_at_300_K_cm²": {"HSE06": 4.5e-16, "r²SCAN": 2.6e-14}, "in_HSE06": {"coupling_eV_per_u½Å": 0.005, "coupling_taken_at": "N_O–v_Ga(+2)", "Sommerfeld_factor_at_300_K": 21.0, "coefficient_at_300_K_cm³_per_s": 1.1e-08, "cross_section_cm²": {"150 K": 1.7e-16, "450 K": 8.8e-16}, "its_activation_energy_near_300_K_eV": 0.05}}, "hole_capture": {"reaction": "N_O–v_Ga(+2) + h⁺ → N_O–v_Ga(+3)", "centre": "repulsive", "energy_released_eV": {"HSE06": 0.57, "DD-r²SCAN": 1.3, "HISS": 1.4, "r²SCAN": -0.5}, "barrier_rests_on_an_extended_curve_in": "r²SCAN", "barrier_on_the_curves_eV": {"DD-r²SCAN": 0.0, "HISS": 0.07}, "Marcus's_barrier_eV": {"HISS": 0.1}, "doubts_on_the_cross_section": "In HSE06 the curves cross close to the minimum at which the coupling was taken, where a coupling that is linear in the move vanishes, so the cross-section may be off tenfold or more, mostly by being too small. A point charge overstates the repulsion of so heavy or weakly screened a carrier.", "direct_multiphonon_cross_section_at_300_K_cm²": {"HSE06": 3.7e-23, "r²SCAN": "under 1e-24"}, "in_HSE06": {"coupling_eV_per_u½Å": 0.019, "coupling_taken_at": "N_O–v_Ga(+2)", "Sommerfeld_factor_at_300_K": 1.3e-06, "coefficient_at_300_K_cm³_per_s": 3e-16, "cross_section_cm²": {"150 K": "under 1e-24", "450 K": 6.5e-22}, "its_activation_energy_near_300_K_eV": 0.2}}, "agreement_between_methods": {"the_level_lies": {"in the gap's lower half": "HSE06, DD-r²SCAN and HISS", "outside the gap": "r²SCAN"}, "the_lower_barrier_on_the_curves_is": {"neither, within 0.05 eV or both too high": "HSE06 and DD-r²SCAN", "the hole's": "HISS", "the electron's": "r²SCAN"}, "the_electron's_capture_is": {"not inverted": "HSE06, DD-r²SCAN, HISS and r²SCAN"}, "the_hole's_capture_is": {"not inverted": "HSE06, DD-r²SCAN, HISS and r²SCAN"}, "range_of_λ_among_the_hybrids_as_percent_of_its_mean": 22}, "atoms_in_HSE06": {"orbital_that_takes_the_carrier": "By Löwdin's projections at x = 0.5 and one k-point, which can make like atoms differ, it has 46% on O3 (mostly p), 19% on N1 (mostly p), 9% on O1 (mostly p) and 8% on O2 (mostly p), and 2% on the half of the atoms that is furthest from the defect.", "bonds_and_near_distances_that_change_most_Å_from_+3_to_+2": ["O3–N1 1.376 → 2.794", "Zn4–O3 2.541 → 2.053", "O2–Zn5 2.586 → 2.178", "Zn3–O3 2.229 → 1.887", "Ga2–O8 2.104 → 2.310", "Ga2–O3 1.996 → 1.794"], "columns": "atom | place at x = 0, in Å from the defect's middle | move to x = 1, in Å | moments at x = 0 and 1, in μB | Bader charges likewise", "nearest_atoms": ["N1 | -0.09 1.04 -0.24 | 0.80 -0.17 0.37 | 0.41 0.00 | 0.69 0.54", "O1 | -0.22 -0.17 0.17 | 0.70 -0.15 -0.15 | 0.19 0.00 | -0.72 -0.63", "O2 | 1.07 1.42 -0.69 | 0.45 -0.07 -0.04 | 0.20 0.00 | -0.72 -0.73", "O3 | -1.19 1.52 -0.92 | -0.47 0.10 -0.23 | 0.11 0.00 | -0.80 -1.30", "Ga1 | 2.02 -2.53 -0.81 | 0.00 0.03 0.01 | 0.01 0.00 | 1.94 1.95", "Zn1 | -1.72 -2.48 -0.76 | -0.05 0.00 -0.03 | 0.01 0.00 | 1.34 1.33", "In1 | 0.09 -1.49 2.22 | 0.02 -0.04 0.05 | 0.01 0.00 | 1.99 1.97", "In2 | -1.66 1.52 2.38 | 0.01 0.02 -0.05 | 0.01 0.00 | 1.95 1.95", "Zn2 | 0.08 -1.38 -3.47 | -0.01 0.03 0.01 | 0.00 0.00 | 1.34 1.33", "O4 | 1.70 -2.28 -2.72 | 0.01 0.00 0.00 | 0.00 0.00 | -1.32 -1.32", "In3 | 1.96 1.58 2.54 | -0.01 0.01 0.01 | 0.00 0.00 | 1.96 1.96", "O5 | 1.69 -0.45 3.08 | 0.00 0.00 0.01 | 0.00 0.00 | -1.28 -1.29", "O6 | 0.09 2.34 3.14 | -0.01 0.02 0.02 | 0.00 0.00 | -1.28 -1.29", "O7 | 1.71 -2.37 1.01 | 0.03 -0.04 0.03 | 0.00 0.00 | -1.31 -1.31", "Ga2 | -1.49 3.49 -0.81 | -0.07 -0.11 -0.01 | 0.00 0.00 | 2.00 1.98", "Zn3 | -3.16 0.48 -0.76 | -0.01 0.08 -0.01 | 0.00 0.00 | 1.38 1.36", "Zn4 | -1.49 1.43 -3.44 | -0.02 0.02 0.25 | 0.01 0.00 | 1.35 1.37", "Zn5 | 3.48 0.49 -0.71 | 0.04 0.00 0.00 | 0.00 0.00 | 1.37 1.38", "O8 | -1.50 3.34 -2.91 | 0.01 0.11 -0.22 | 0.00 0.00 | -1.32 -1.34", "O9 | -1.57 1.43 -5.40 | 0.01 -0.02 0.09 | 0.00 0.00 | -1.30 -1.29"]}, "curves_in_HSE06": {"columns": "x | Q in u½Å | the cell's energy in eV above its own minimum, of N_O–v_Ga(+3) | of N_O–v_Ga(+2). Brackets mark a point that the curve leaves out, as one charge's electrons are changing their state there or before it, and a dash one that wasn't obtained.", "points": ["-0.23 | -1.51 | 2.662 | (5.334)", "-0.19 | -1.25 | 1.567 | (4.288)", "-0.13 | -0.87 | 0.584 | (3.306)", "0.00 | 0.00 | 0.000 | (2.516)", "0.12 | 0.83 | 0.181 | (2.313)", "0.25 | 1.67 | 0.407 | 1.976", "0.38 | 2.50 | 0.510 | 1.476", "0.50 | 3.34 | 0.545 | 0.980", "0.62 | 4.17 | 0.565 | 0.570", "0.75 | 5.01 | 0.583 | 0.263", "0.88 | 5.84 | 0.621 | 0.069", "1.00 | 6.67 | 0.721 | 0.000", "1.18 | 7.88 | (1.050) | 0.162", "1.34 | 8.96 | (1.603) | 0.622", "1.50 | 10.03 | (2.454) | 1.417", "1.67 | 11.12 | – | 2.609"]}, "host_crystal": {"primitive_cell_Å": ["6.6346 0.0248 0.0275", "-1.6479 2.8543 0.0000", "1.6985 0.9806 8.6074"], "supercell_matrix": [[-2, -3, 1], [0, 3, -1], [-1, -3, -1]], "nearest_image_Å": 13.2, "means_over_directions_in_r²SCAN": {"optical_permittivity": 4.05, "static_permittivity": 11.9, "mean_longitudinal_optical_phonon_meV": 70}, "masses_of_one_band_and_valley_in_HSE06": {"electron": {"density_of_states": 0.25, "harmonic_mean": 0.25}, "hole": {"density_of_states": 2.1, "harmonic_mean": 1.7}}}, "notes_on_the_results": {"notes_with_values_in_HSE06_unless_they_name_another_method": ["N_O–v_Ga(+3) is never the lowest charge (a negative U), by at least 0.68 eV: +4 and +2 are equal at 1.13 eV from the valence band's edge.", "This N_O–v_Ga(+2) lies 0.12 eV above the lowest that was found at that charge, and so is metastable. The level between the two charges' lowest states is at 0.45 eV from the valence band's edge.", "In N_O–v_Ga(+2), N has left its site.", "At the other charge's structure N_O–v_Ga(+2) has a lower electronic state than the one whose values are given: by 0.19 eV in HSE06 (net spin 0 μB), 0.33 eV in DD-r²SCAN (net spin 0 μB) and 0.34 eV in HISS (net spin 0 μB).", "In HSE06 the curves leave out one or more points at or between the minima, from where the energy or slope breaks from their trend, so barriers beyond that are less sure.", "In HSE06 an atom moves by over 0.6 Å, so one straight vibration describes the change only roughly.", "In DD-r²SCAN and HISS an atom ended over 0.25 Å from its start, so the values are for another structure than HSE06's.", "In DD-r²SCAN, HISS and r²SCAN a curve has a hump between the minima, so the straight line is a poor path, and its barriers, phonon energies and cross-sections may be far off.", "In r²SCAN the level lies outside the gap, so one of the two charges would give up its carrier to a band."]}, "run_times": ["HSE06 relaxation and search for lower electronic states in our DFT code, 4 runs (167 atoms): 29 to 51 s each on one H100.", "HSE06 in our DFT code: both charges' relaxations, the points of both curves, and the searches for lower electronic states (167 atoms): 253 s on one H100.", "HSE06 relaxation of the perfect supercell, and band edges in the primitive cell, in our DFT code (168 atoms): 20 s on one H200.", "HSE06 electron–phonon couplings with the band edges in our DFT code (167 atoms): 156 s on one H100.", "DD-r²SCAN in our DFT code: both charges' relaxations, the points of both curves, and the searches for lower electronic states (167 atoms): 437 s on one H100.", "DD-r²SCAN relaxation of the perfect supercell, and band edges in the primitive cell, in our DFT code (168 atoms): 27 s on one H200.", "HISS in our DFT code: both charges' relaxations, the points of both curves, and the searches for lower electronic states (167 atoms): 494 s on one H100.", "HISS relaxation of the perfect supercell, and band edges in the primitive cell, in our DFT code (168 atoms): 41 s on one H200.", "r²SCAN in our DFT code: both charges' relaxations, the points of both curves, and the searches for lower electronic states (167 atoms): 1,555 s on 32 vCPUs (AMD EPYC 9755).", "r²SCAN relaxation of the perfect supercell, and band edges in the primitive cell, in our DFT code (168 atoms): 18 s on 32 vCPUs (AMD EPYC)."]}